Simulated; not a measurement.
{"formula": "DyZnPO", "space_group": "R-3m", "property": "relaxed structure and formation energy", "method": {"name": "r²SCAN", "program": "our DFT code", "known_error": "On compounds of trivalent lanthanides with 4f in the core in our tests, it missed measured volumes by 1.5% and five formation enthalpies by 0.1 eV per atom on average. Its competing phases and elements may have used one too. Put on one zero, their energies agreed within 0.13 meV per atom in nine of ten, but about one magnetic run in fifty ended in another state."}, "notes": ["A learned potential took the relaxation's first steps, and DFT finished it. No distortion of lower symmetry was looked for, except any that an order of spins or orbitals brings, so the crystal may be unstable against one.", "The hull is built from a list of measured and predicted phases of these elements, in the same method. Most of those were relaxed by a learned potential and then loosely by DFT, which in a few left the potential's cell as it was.", "Dy is calculated as trivalent, with its 4f electrons held in the core, so their moment and levels are left out. Its PAW file is pslibrary's, regenerated with an added f projector that was set by agreement with VASP.", "The gap in r²SCAN is typically 20 to 30% too narrow, by our tests."], "caution": "Some of these results are doubtful; see the notes after them.", "values": {"formation_energy_eV_per_atom": -2.109, "energy_above_hull_meV_per_atom": 0, "band_gap_eV": 1.52, "gap_is_direct": false, "least_direct_gap_eV": 1.58, "density_g_per_cm3": 6.98, "volume_Å3_per_atom": 16.34, "magnetic_order_without_4f_moments": "none", "dimensions_of_bonding": 3, "is_polar": false, "nearest_neighbours_Å": {"Dy–O": 2.24, "Zn–P": 2.36}, "neighbours": {"Dy": "4 O (1 at 2.24 and 3 at 2.30 Å) and 3 P at 2.99 Å", "Zn": "4 P (3 at 2.36 and 1 at 2.55 Å) and 3 Zn at 2.86 Å [ZnP₄ tetrahedron]", "P": "4 Zn (3 at 2.36 and 1 at 2.55 Å) and 3 Dy at 2.99 Å", "O": "4 Dy (1 at 2.24 and 3 at 2.30 Å)"}, "shortest_distances_of_other_pairs_Å": {"Dy–Zn": 3.54, "Dy–Dy": 3.59}, "lowest_mixture_of_other_formulas": [{"formula": "DyZn3P3", "space_group": "P6_3/mmc", "share_of_atoms": 0.583, "formation_energy_eV_per_atom": -0.75, "structure_is_from": "the Materials Project"}, {"formula": "Dy2O3", "space_group": "Ia-3", "share_of_atoms": 0.417, "formation_energy_eV_per_atom": -3.904, "structure_is_from": "the Materials Project"}], "energy_above_that_mixture_meV_per_atom": -46}, "structure": {"cell": {"a": 3.869, "c": 30.236}, "sites": [["Dy", "6c", 0, 0, 0.1203], ["Zn", "6c", 0, 0, 0.3037], ["P", "6c", 0, 0, 0.3879], ["O", "6c", 0, 0, 0.1945]], "relaxed_in": "r²SCAN", "before_relaxation": {"source": "a calculated one from the Materials Project", "space_group": "R-3m", "cell": {"a": 3.9, "c": 30.383}, "sites": [["Dy", "6c", 0, 0, 0.1203], ["Zn", "6c", 0, 0, 0.3037], ["P", "6c", 0, 0, 0.3883], ["O", "6c", 0, 0, 0.1946]]}}, "notes_on_the_results": {"notes": ["The formation energy is relative to hcp Dy (with weak ferromagnetic 5d moments in r²SCAN; another order or stacking of that metal may lie slightly lower), hcp Zn, black P (measured enthalpies start from red P or else from white P, which lies higher) and O₂ molecules.", "Learned potentials relaxed some other structures of this formula and put them higher, and DFT didn't calculate them, so one may still be lower. The nearest is in space group P4/nmm, and is estimated to lie about 30 meV per atom higher.", "The relaxed crystal is itself among the listed phases, one from the Materials Project, and the Materials Project or the COD lists a sample in its space group.", "Formation energies here have false steps from one lanthanide to the next. In our tests against measurement, and relative to La₂O₃, the sesquioxides in plain r²SCAN are bound too weakly by 0.4 eV for each Pr, 0.25 for Nd and 0.1 for Sm, and too strongly for Tb to Tm. The steps are smaller in alloys. The energy above the hull mostly cancels these steps. These calculations overstate the lanthanides' contraction. In our r²SCAN tests against measured cells, insulators' volumes were typically 2% too large with Pr or Nd and 1 to 2% too small with Dy to Tm, against 0.5% too large with Y, La or Lu.", "No moments survive from a start with parallel spins.", "The band gap is indirect, from the zone-boundary point k = (0, 0, 1.5) to Γ. The least direct gap lies at Γ. Here k is in the reciprocal axes of the conventional cell."]}, "run_times": {"relaxation_and_ground_state": ["Our DFT code, r²SCAN single point, 2 runs (8 atoms): 9 s (100 k-points, spin-polarised) and 10 s (432 k-points) on 4 vCPUs (AMD EPYC).", "Our DFT code, r²SCAN relaxation (8 atoms, 100 k-points, 6 steps): 10 s on 4 vCPUs (AMD EPYC).", "Our DFT code, r²SCAN single point with band energies, 4 runs (8 atoms, 100 k-points): from 5 s (bands at 15 k-points) to 8 s (bands at 21 k-points) on 4 vCPUs (AMD EPYC), summing to 26 s.", "Together these used 3.7 vCPU-minutes."]}}